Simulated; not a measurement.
{"formula": "Mg2Ga5", "space_group": "I4/mmm", "property": "plasma frequency and Fermi velocity", "method": {"name": "r²SCAN", "program": "The DFT code and BoltzTraP2 26.3.1", "known_error": "In our tests on 28 metals, its plasma frequencies missed the measured ones by 13% in the median and were mostly too high, most of all in the magnets Fe and FeSn, at 1.7 and 2.6 times the measured."}, "notes": ["BoltzTraP2 interpolated the bands from 3610 irreducible k-points. The sums over the Fermi surface are at 300 K, without spin–orbit coupling. The plasma frequency is Drude's, unscreened. All electrons are taken to have one mean free path λ, which isn't calculated. Correlations that make electrons heavier are left out."], "values": {"plasma_frequency_eV": 4.85, "rms_fermi_velocity_1e5_m_per_s": 8.94, "resistivity_times_mean_free_path_1e-16_ohm_m2": 19.9, "lowest_plasma_frequency_eV": 3.71, "highest_plasma_frequency_eV": 5.34, "resistivity_times_mean_free_path_along_best_axis_1e-16_ohm_m2": 16.9, "resistivity_times_mean_free_path_along_worst_axis_1e-16_ohm_m2": 30.3}, "structure": {"cell": {"a": 8.568, "c": 7.067}, "sites": [["Mg", "8h", 0.2008, 0.2008, 0], ["Ga", "4e", 0, 0, 0.2055], ["Ga", "16n", 0, 0.2985, 0.3181]], "relaxed_in": "r²SCAN", "starting_structure": "a calculated one from the Materials Project"}, "ground_state": {"method": "r²SCAN", "program": "dft", "energy_above_hull_meV_per_atom": 0, "magnetic_order": "none"}, "notes_on_the_results": {"notes": ["The plasma frequency is 5.34 eV in the ab plane and 3.71 along c, with a root mean square of 4.85.", "The resistivity times λ is 16.9 × 10⁻¹⁶ Ω m² in the ab plane and 30.3 along c, with a harmonic mean of 19.9."]}, "run_times": {"this_property": ["r²SCAN single point with band energies, 12 runs (14 atoms, 192 k-points): from 8 s (bands at 40 k-points) to 1.7 min (bands at 1,805 k-points) on 16 vCPUs (AMD EPYC), summing to 6.8 min.", "BoltzTraP2, band interpolation and Boltzmann transport, 5 runs (14 atoms, 6 bands): from 8 s (40 irreducible k-points) to 19 s (1,330 irreducible k-points) on 4 vCPUs (AMD EPYC), summing to 59 s.", "BoltzTraP2, band interpolation and Boltzmann transport (14 atoms, 6 bands, 3,610 irreducible k-points): 63 s on 32 vCPUs (AMD EPYC).", "Together these used 2.4 vCPU-hours."]}}